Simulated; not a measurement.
{"formula": "LaYTe3", "space_group": "Cmcm", "property": "point defect", "of": {"defect": "Zr on La's site"}, "method": {"name": "r²SCAN+rVV10 supercell at one k-point, searched from several starting structures in PBEsol, corrected for its size, and set against HSE06's band edges", "program": "VASP 6.6.1, with our DFT code for the band edges and the permittivity, and pydefect 0.10.1 for the correction"}, "notes": ["Charges from +1 to −1 were calculated, in a supercell of 50 atoms whose images lie 10.9 Å apart. There, at one mean-value k-point, away from Γ, VASP relaxed ten defect structures with PBEsol, and then, with r²SCAN+rVV10, the best at each charge that the defect held. A relaxation stops, often at its first step in the second functional, once it is predicted to gain under 4 meV more in the first or 8 meV in the second, and that gain is counted. One that runs out of steps may have up to 50 meV left. The size correction (after Kumagai and Oba) uses a static permittivity of 17 to 20 by axis.", "Only the nearest neighbours are listed, so longer bonds may be left out.", "The remaining notes are on the crystal's structure and ground state.", "With spin–orbit coupling a gap in r²SCAN+rVV10 is usually too narrow, so it needn't be nearer the real one than the gap without."], "caution": "The crystal's structure or ground state is in some doubt; see the notes after the results.", "values": {"host_band_gap_eV": 0.57, "stable_charges": [1, 0], "transition_levels": [{"charges": "+1/0", "above_valence_band_eV": 0.55, "below_conduction_band_eV": 0.02}], "formation_energy_with_fermi_level_at_valence_band_top_eV": {"+1": 0.65, "0": 1.19}, "formation_energy_with_fermi_level_in_mid_gap_eV": 0.93, "growth_for_these_energies": {"favours_the_defect": "most", "chemical_potentials_from_elements_at_0_K_eV": {"Zr": -1.05, "La": -3.07}, "in_equilibrium_with": ["solid Y₂Te₃ from the Materials Project", "solid La₃YTe₆ (structure by analogy)", "solid Zr₅Te₈ (structure by analogy)", "solid ZrTe from the Materials Project"]}, "unpaired_electrons": {"+1": 0, "0": 1}}, "structure": {"cell": {"a": 4.362, "b": 14.216, "c": 10.85}, "sites": [["La", "4c", 0, 0.25, 0.25], ["Y", "4a", 0, 0, 0], ["Te", "4c", 0, 0.9134, 0.25], ["Te", "8f", 0, 0.3549, 0.562]], "relaxed_in": "r²SCAN+rVV10", "starting_structure": "a calculated one from the Alexandria database"}, "ground_state": {"method": "r²SCAN+rVV10", "program": "our DFT code", "energy_above_hull_meV_per_atom": 5, "magnetic_order": "none"}, "notes_on_the_results": {"notes": ["Aligned by the mean electrostatic potential, HSE06's valence-band top lies 0.19 eV below r²SCAN+rVV10's, and its conduction-band bottom 0.07 eV above r²SCAN+rVV10's, whose gap is 0.31 eV with the supercell's settings. These values leave out spin–orbit coupling, which narrows the ground state's gap by 0.17 eV. Unless it is said below, a deep level stays put while those edges move, so its depth changes by that edge's shift.", "At a charge of +1, it has 7 Te at 2.97 to 3.29 Å, where La had 8 Te at 3.19 to 3.70 Å (of which 1 Te is now 4.33 Å away), and lies 0.3 Å off the site. At a charge of 0, with one unpaired electron and 61% of the atoms' spin on one Zr, it has 7 Te at 3.02 to 3.30 Å, where La had 8 Te at 3.19 to 3.70 Å (of which 1 Te is now 4.35 Å away), and lies 0.3 Å off the site.", "These energies put the crystal 5 meV per atom above its competing phases of other formulas, which is within the functional's error, so it is taken as level with them, which narrows the chemical potentials' range or fixes them.", "Where Zr has a partly filled d or f shell, its levels are less sure, since r²SCAN misplaces such a shell. Much of the conduction-band bottom lies on La, whose 4f levels r²SCAN+rVV10 misplaces, so the defect's levels are less sure than usual. At a charge of −1 the extra electrons spread widely from each of the search's usual starting structures that settled in PBEsol, whose conduction band lies too low. So four distorted starting structures were relaxed again at a k-point where that band lies 0.50 eV higher. None gave a settled structure with those electrons localised in the gap. A DX centre isn't ruled out.", "The remaining notes are on the crystal's structure and ground state.", "In r²SCAN+rVV10, a gap as narrow as this crystal's is often half the real one, or less."], "on_the_method": {"known_error": "Twenty donors' levels were 0.15 eV from measured ones on average, but the seven deeper than 0.1 eV were 0.4 off and the worst 1.4; formation energies were 0.5 eV off for Schottky and Frenkel pairs, nearly all in halides, and a like calculation of neutral oxygen vacancies was 0.8 eV off."}}, "run_times": {"this_property": ["Our DFT code, r²SCAN single point, 2 runs (10 atoms): 12 s (48 k-points) and 18 s (108 k-points) on 4 vCPUs (AMD EPYC).", "Our DFT code, r²SCAN single point with band energies (10 atoms, 80 k-points, bands at 102 k-points): 14 s on 16 vCPUs (AMD EPYC).", "Our DFT code, r²SCAN single point with band energies (10 atoms, 80 k-points, bands at 19 k-points): 16 s on 4 vCPUs (AMD EPYC).", "Our DFT code, HSE06 single point with band energies (10 atoms, 48 k-points, bands at 1 k-point): 4.0 min on 16 vCPUs (AMD EPYC).", "Our DFT code, r²SCAN single point with band energies (10 atoms, 81 k-points, bands at 4 k-points): 12 s on 4 vCPUs (AMD EPYC).", "Our DFT code, r²SCAN DFPT Γ-point phonons, permittivity and Born charges with their ground state (10 atoms, 108 k-points, further k-points of its own for the field's response): 1.9 min on 16 vCPUs (AMD EPYC).", "pydefect, finite-size charge corrections, 9 runs: 2 to 3 s each on 4 vCPUs (AMD EPYC), summing to 26 s.", "Its runs, timed or not, include those on the perfect crystal, and any on an element, but not those behind its hull of competing phases."]}}